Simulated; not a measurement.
{"property": "how strain changes a hop's barrier", "host": "β-Ga2O3", "formula": "Ga2O3", "defect": "an interstitial H", "symbol": "H_i", "method": "Plane-wave PAW DFT, in a supercell of 170 sites with one k-point away from Γ, Gaussian smearing of 0.01 eV and no symmetry, at 0 K and without vibrations, dispersion or spin–orbit coupling. The starts are the lowest form and the highest saddle of the lowest path for long-range travel that a search with elastic bands had found in r²SCAN, without strain and with an older build. r²SCAN relaxed the atoms to 0.005 eV/Å without strain, and to 0.01 at each strain of the series. The saddle, to twice those forces, came from a minimum-mode search that tested its curvature and order once but not its ends, and was mostly followed by relaxations across that mode and our own Newton steps along it. HSE06 and PBEsol each moved the atoms again, without strain. Each method has its own lattice and elastic constants, and its cutoff's middle is 570 eV in r²SCAN, 510 eV in HSE06 and 510 eV in PBEsol. Each relaxed cell was searched for lower electronic states. A strained one starts from the unstrained structure and magnetic order, so another form may come lower under strain. Dipoles come from the stress less the perfect supercell's, averaged over the defect's own symmetry. Charged formation energies have Kumagai and Oba's correction, with r²SCAN's static permittivity and its slope in the strain. Their dipoles take the band edge's own slope, in place of the program's estimated offset. A barrier is a plain difference of energies.", "known_error": "This kind missed its check against measurements. The main methods missed five measured migration volumes, all small, by 93% of their mean size on average. Only one was in a host with a gap, germanium, where r²SCAN has the right sign but over twice the size. No saddle's anisotropy was checked. A migration volume can depend on the supercell's size, mostly in oxides and Ge. In r²SCAN a larger supercell changed 13 of 77 migration volumes by over 10% and 0.5 Å³, with a median of 19% among those. Ten of them were among the 32 in oxides, and two among the five in Ge.", "definitions": "Strain and stress are positive in tension. The conventional cell's a lies along x and its b in the plane of x and y, and tensors are listed as xx, yy, zz, yz, xz and xy. The elastic dipole is minus the formation energy's slope in the strain, with the atoms' chemical potentials fixed. The relaxation volume is that energy's slope in the pressure, where 1 Å³ is 6.24 meV/GPa. It's the crystal's change of volume at a fixed number of sites. An atom's listed neighbours are only its nearest, and may leave out bonds that are over about a tenth longer. A charged defect's values depend on where its electrons go, and have the Fermi level tied to the valence band's top unless they name the conduction band. Where a strain splits either edge, dipoles and slopes take its mean. The barrier is the saddle's energy over the lowest form's, which needn't lie beside it, and leaves out the defect's formation. The migration dipole is the saddle's less the mean over the lowest form's orientations, and a positive migration volume means that pressure raises the barrier. Under biaxial strain the crystal is a film on the named plane with a free face, and under uniaxial stress a bar along the named direction with free sides, both by linear elasticity.", "notes": ["This charge needn't be the stable one at a given Fermi level.", "Without strain, one such path runs only along one line, or any equivalent one, and the search found none as low that spreads further."], "host_crystal": {"space_group": "C2/m", "a_b_c_Å": {"r²SCAN": [12.256, 3.04, 5.809], "HSE06": [12.279, 3.042, 5.808], "PBEsol": [12.279, 3.047, 5.81]}, "β_in_r²SCAN_degrees": 103.8, "volume_per_atom_Å3": {"r²SCAN": 10.51, "HSE06": 10.53, "PBEsol": 10.56}, "bulk_modulus_GPa": {"r²SCAN": 181, "HSE06": 181, "PBEsol": 168}, "elastic_constants_in_r²SCAN_GPa": {"C11": 243, "C12": 126, "C13": 138, "C15": -20, "C22": 355, "C23": 84, "C25": 13, "C33": 355, "C35": 9, "C44": 55, "C46": 19, "C55": 74, "C66": 99}, "band_gap_eV": {"r²SCAN": 3.02, "HSE06": 4.19, "PBEsol": 2.23}, "gap_under_pressure_meV_per_GPa": {"r²SCAN": 45.0, "HSE06": 46.3, "PBEsol": 45.6}}, "lowest_form": {"charge": 1, "net_spin_μB": 0, "structure_in_r²SCAN": {"point_group_within_0.1_Å": "m", "in_words": "One H lies between the sites, with 1 O at 1.06 Å.", "nearest_atoms_Å": ["H 0.00 0.00 0.00", "O 0.18 0.00 -1.04"]}, "Bader_charges_and_volumes_in_r²SCAN": "H +0.63 e and 1.1 Å³; the perfect host's Ga +1.99 e and 7.7 Å³; the perfect host's O -1.33 e and 12.4 Å³", "elastic_dipole_eV": {"r²SCAN": [2.9, 2.4, 3.8, 0.0, 0.7, 0.0], "HSE06": [3.4, 2.6, 3.7, 0.0, 0.9, 0.0], "PBEsol": [2.5, 2.2, 3.5, 0.0, 0.6, 0.0]}, "relaxation_volume_Å3": {"r²SCAN": 2.7, "HSE06": 2.9, "PBEsol": 2.6}, "relaxation_volume_with_the_Fermi_level_at_the_conduction_band_Å3": {"r²SCAN": 9.9, "HSE06": 10.3, "PBEsol": 9.9}}, "saddle": {"charge": 1, "net_spin_μB": 0, "structure_in_r²SCAN": {"point_group_within_0.1_Å": "-1", "in_words": "One H lies between the sites, with 2 O at 1.24 Å. The host's other largest moves are O by 0.32 Å and O by 0.32 Å.", "nearest_atoms_Å": ["H 0.00 0.00 0.00", "O -1.00 -0.58 0.45", "O 1.00 0.58 -0.45"]}, "Bader_charges_and_volumes_in_r²SCAN": "H +0.60 e and 1.2 Å³", "elastic_dipole_eV": {"r²SCAN": [-0.7, 1.1, -0.3, 0.8, 3.7, -2.9], "HSE06": [-0.8, 1.4, 0.0, 0.5, 3.8, -3.0], "PBEsol": [-0.5, 0.9, -0.4, 0.8, 3.4, -2.7]}, "relaxation_volume_Å3": {"r²SCAN": 0.1, "HSE06": 0.1, "PBEsol": 0.1}, "relaxation_volume_with_the_Fermi_level_at_the_conduction_band_Å3": {"r²SCAN": 7.3, "HSE06": 7.5, "PBEsol": 7.4}}, "hop": {"largest_moves_between_its_ends": "H by (-0.4, -1.5, 0.7) Å", "barrier_eV": {"r²SCAN": 0.34, "HSE06": 0.38, "PBEsol": 0.31}, "migration_dipole_eV": {"r²SCAN": [-3.6, -1.3, -4.0, 0.8, 3.1, -2.9], "HSE06": [-4.2, -1.2, -3.7, 0.5, 3.0, -3.0], "PBEsol": [-3.0, -1.3, -3.8, 0.8, 2.8, -2.7]}, "migration_volume_Å3": {"r²SCAN": -2.6, "HSE06": -2.8, "PBEsol": -2.5}, "slopes_of_the_barrier": {"meV_per_%_of_biaxial_strain": {"(0 0 1)": {"r²SCAN": 18, "HSE06": 28, "PBEsol": 14}}, "meV_per_%_of_strain_under_uniaxial_stress": {"[1 0 0]": {"r²SCAN": 8, "HSE06": 17, "PBEsol": 4}}}, "classical_rates_with_an_assumed_prefactor_of_1e13_per_s": {"at_400_°C": {"log10_of_hops_per_s": {"r²SCAN": 10.4, "HSE06": 10.1, "PBEsol": 10.7}, "factor_at_1_GPa_of_pressure": {"r²SCAN": 1.3, "HSE06": 1.4, "PBEsol": 1.3}, "range_of_the_methods_in_decades": 0.6}, "at_1000_°C": "A method's barrier is under 3 kT, so such a rate doesn't apply."}}, "agreement_of_the_methods": "Each of the defect's volumes and slopes has 3 methods. Of the 6 that aren't close to zero, they agree on every sign, and their range is a median 11% of the largest size.", "series_in_r²SCAN": {"hydrostatic_pressure": {"volume_change_%": [-1.5, 0.0, 1.5], "pressure_GPa": [2.8, 0.0, -2.63], "lowest_form": {"mean_distance_from_H_to_its_1_nearest_O_Å": [1.062, 1.059, 1.056]}, "saddle": {"mean_distance_from_H_to_its_2_nearest_O_Å": [1.241, 1.243, 1.246]}, "barrier_eV": [0.3, 0.344, 0.388]}, "biaxial_strain_on_(0 0 1)": {"strain_%": [-2.0, -1.0, 0.0, 1.0, 2.0], "stress_GPa": [-6.97, -3.54, 0.0, 3.55, 7.05], "volume_change_per_unit_strain": 1.37, "lowest_form": {"mean_distance_from_H_to_its_1_nearest_O_Å": [1.047, 1.055, 1.059, 1.063, 1.065]}, "saddle": {"mean_distance_from_H_to_its_2_nearest_O_Å": [1.236, 1.24, 1.243, 1.246, 1.247]}, "barrier_eV": [0.336, 0.332, 0.344, 0.367, 0.4]}, "uniaxial_stress_along_[1 0 0]": {"strain_%": [-1.0, 0.0, 1.0], "stress_GPa": [-1.54, 0.0, 1.56], "volume_change_per_unit_strain": 0.38, "lowest_form": {"mean_distance_from_H_to_its_1_nearest_O_Å": [1.055, 1.059, 1.063]}, "saddle": {"mean_distance_from_H_to_its_2_nearest_O_Å": [1.241, 1.243, 1.246]}, "barrier_eV": [0.338, 0.344, 0.353]}}, "run_times": ["r²SCAN relaxation and search for lower states of the perfect supercell, in the DFT code (170 atoms): 139 s on 8 vCPUs (AMD EPYC).", "r²SCAN relaxation and search for lower states, in the DFT code (171 atoms): 130 s on 8 vCPUs (AMD EPYC).", "r²SCAN relaxations and searches for lower states under strain of the perfect supercell, in the DFT code, 3 runs (170 atoms): 254 to 506 s each on 8 vCPUs (AMD EPYC).", "r²SCAN relaxations and searches for lower states under strain, in the DFT code (171 atoms): 928 s on 8 vCPUs (AMD EPYC).", "r²SCAN saddle search and search for lower states, in the DFT code (171 atoms): 582 s on 8 vCPUs (AMD EPYC).", "r²SCAN saddle searches and searches for lower states under strain, in the DFT code (171 atoms): 1,173 s on 8 vCPUs (AMD EPYC).", "HSE06 relaxation and search for lower states of the perfect supercell, in the DFT code (170 atoms): 29 s on one H200.", "HSE06 relaxation and search for lower states, in the DFT code (171 atoms): 32 s on one H100.", "HSE06 saddle search and search for lower states, in the DFT code (171 atoms): 44 s on one H200.", "PBEsol relaxation and search for lower states of the perfect supercell, in the DFT code (170 atoms): 99 s on 8 vCPUs (AMD EPYC).", "PBEsol relaxation and search for lower states, in the DFT code (171 atoms): 105 s on 8 vCPUs (AMD EPYC).", "PBEsol saddle search and search for lower states, in the DFT code (171 atoms): 156 s on 8 vCPUs (AMD EPYC)."]}